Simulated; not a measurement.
{"step": "a step that breaks Zn30–O126, Zn54–F264, O119–Hf171, Hf147–O229 and O255–H265 and forms Zn27–F264, O94–Hf178, O126–H265 and Hf171–O202, which the search gave in place of Zn–O + HF → Zn–F + H–O", "site": "one of the stack's own Zn–O bonds", "place": "1.9 Å into the amorphous InGaZn₄O₇ from interface 2, amorphous InGaZn₄O₇ over amorphous HfO₂", "stack": "amorphous HfO₂ on amorphous InGaZn₄O₇", "model": "The clean cell has 263 atoms and is 11.0 × 11.0 Å in the plane. It repeats 14 Å of amorphous InGaZn₄O₇ and 12 Å of amorphous HfO₂, with no vacuum. The periodic stack has 14 Å of amorphous InGaZn₄O₇ and 12 Å of amorphous HfO₂, with two abrupt interfaces and no hydrogen. Both glasses were melted and quenched together, with walls to keep their cations from mixing, on the learned potential NEP89, and then annealed on the learned potential PET-MAD, while a restraint kept the layers from polarising along the normal. This one was chosen from 10 that r²SCAN relaxed, by their energies, gaps, built-in fields and odd coordinations. r²SCAN aged it by keeping whichever of 560 local disturbances lowered it, and relaxed its atoms and its period at a fixed area. It is one model of many possible local structures.", "method": "Plane-wave PAW DFT in our DFT code, with waves that fade out about a cutoff of 510 eV and end at 561, the one k-point (¼, ¼, ¼) and 0.01 eV of Gaussian smearing. A model of springs sketched routes for this step, with its possible partners and the sides from which they meet. PET-MAD and another learned potential followed those, and proposed 2 routes. The meta-GGA r²SCAN took a single point at each one's top, and relaxed the ends of each, with all atoms free in a fixed lattice. It ran a climbing-image nudged elastic band of five inner images on 2 of them, and the one with about the lowest top is given, with a preference for the named bonds and for low ends. That path dipped under an end, so it was run again from the dip. The screened hybrid HSE06 then relaxed that route's ends and band again. The values in the double range-separated hybrid HISS are single points on HSE06's structures. The values in r²SCAN+rVV10 and the GGA RPBE are single points on r²SCAN's structures. The periodic images of each stage's fitted dipole are removed by this study's own model of layered dielectrics. Every functional's start, top and end were solved with a search for lower electronic states. This is one step at one site of one model, and another mechanism can be lower. The energies have no vibrations, tunnelling or temperature.", "known_errors": "Against 10 measured activation energies of H₂'s reaction with dangling bonds and of the H's loss, with zero-point terms, HSE06 was 0.35 eV off on average (16% of their size). That missed our marks, but beat predicting no change between like cases. The others' mean misses were: HISS 0.36 eV (17%), r²SCAN 0.39 eV (18%). At the Si and Ge of a channel, its barriers counted from H₂ in the gas were on average 0.33 eV too low (21%), and its energies to free an H atom 0.48 eV too high (18%). Some of the measured barriers count from H₂ dissolved in the oxide, which could move that first error by 0.1 eV (6%) either way. Those are all in Si, SiGe, SiC or SiO₂, and no other material's, passivant's or step's energy was checked. In 162 cases drawn at random, a wider search from another seed found a top over 0.1 eV lower in r²SCAN for 11, by up to 1.05 eV (65% of its barrier). In 124 cases, VASP's r²SCAN barrier on the same structures differed by 0.01 eV on average (0.9%).", "notes": ["The path was begun for the named step, so a more direct one between these ends can be much lower.", "In HSE06 and r²SCAN the step between the relaxed ends differs from its name, as O255–H265 also breaks and F264–H265 is parted at both ends.", "In HSE06 and r²SCAN no part of the molecule ends on the bond's own Zn30.", "In HSE06 and r²SCAN an atom over 5 Å away moves by over 0.4 Å between the ends, so the energies may include a change in the stack itself.", "In r²SCAN the program warned that an end may lie above its minimum, which would make the barrier from it too low."], "conventions": "The reaction energy is the end's less the start's. Each is this route's own local minimum, with the reactants or the products side by side, and their lowest form can lie well under it. Atoms keep their numbers in the clean stack, but for added ones and the site's own H, which follow those, and z runs across the layers. Each near atom is given in one periodic image, so a bond may cross the cell's edge. An IAO charge is an atom's charge in our DFT code's intrinsic atomic orbitals.", "bonds_in_HSE06": {"broken": ["Zn30–O126", "Zn54–F264", "O119–Hf171", "Hf147–O229", "O255–H265"], "formed": ["Zn27–F264", "O94–Hf178", "O126–H265", "Hf171–O202"]}, "barrier_eV": {"HSE06": 1.24, "HISS": 1.35, "r²SCAN": 1.25, "r²SCAN+rVV10": 1.23, "RPBE": 1.12}, "reverse_barrier_eV": {"HSE06": 0.86, "HISS": 0.94, "r²SCAN": 0.85, "r²SCAN+rVV10": 0.83, "RPBE": 0.74}, "reaction_energy_eV": {"HSE06": 0.38, "HISS": 0.41, "r²SCAN": 0.4, "r²SCAN+rVV10": 0.4, "RPBE": 0.38}, "eV over the neutral site alone and HF in the gas": {"start": {"HSE06": -0.95, "HISS": -1.16, "r²SCAN": -1.23, "r²SCAN+rVV10": -1.43, "RPBE": -0.27}, "top": {"HSE06": 0.3, "HISS": 0.19, "r²SCAN": 0.02, "r²SCAN+rVV10": -0.2, "RPBE": 0.85}, "end": {"HSE06": -0.56, "HISS": -0.75, "r²SCAN": -0.83, "r²SCAN+rVV10": -1.03, "RPBE": 0.11}}, "agreement_of_the_functionals": {"spread_of_the_barrier": "0.23 eV, or 19% of HSE06's barrier", "all_give_the_reaction_energy_one_sign": true}, "paths": {"HSE06": {"distance_along_it_angstrom": [0.0, 1.35, 2.66, 4.42, 5.42, 5.54, 6.88], "uncorrected_energy_eV": [0.0, 0.38, 1.24, 0.48, 0.45, 0.44, 0.38], "lengths_angstrom": {"Zn27–F264": [2.83, 2.89, 2.76, 2.17, 2.24, 2.27, 2.2], "Zn30–O126": [2.11, 2.14, 2.22, 3.03, 3.11, 3.12, 3.08], "Zn30–F264": [3.7, 3.38, 3.34, 2.96, 3.23, 3.32, 2.22], "Zn54–F264": [1.94, 2.05, 2.29, 2.69, 2.24, 2.15, 3.22], "O94–Hf178": [2.92, 2.76, 2.73, 2.68, 2.38, 2.38, 2.4], "O119–Hf171": [2.54, 2.73, 2.78, 2.82, 3.1, 3.11, 3.07], "O126–H265": [3.25, 3.25, 2.12, 1.0, 0.98, 0.98, 1.0], "Hf147–O229": [2.32, 2.47, 2.5, 2.61, 2.96, 2.97, 2.86], "Hf171–O202": [3.15, 3.05, 3.02, 2.91, 2.61, 2.6, 2.71], "O255–H265": [0.96, 1.0, 2.28, 3.16, 2.96, 2.92, 3.32], "F264–H265": [3.05, 1.58, 0.94, 1.57, 1.77, 1.84, 1.45]}}, "r²SCAN": {"distance_along_it_angstrom": [0.0, 1.32, 2.61, 3.75, 4.93, 5.43, 6.66], "uncorrected_energy_eV": [0.0, 0.36, 1.24, 0.72, 0.39, 0.42, 0.4], "lengths_angstrom": {"Zn27–F264": [2.79, 2.78, 2.73, 2.53, 2.36, 2.22, 2.19], "Zn30–O126": [2.1, 2.14, 2.2, 2.56, 3.05, 3.1, 3.07], "Zn30–F264": [3.7, 3.39, 3.35, 3.2, 3.48, 3.22, 2.22], "Zn54–F264": [1.93, 2.02, 2.26, 2.22, 2.04, 2.21, 3.19], "O94–Hf178": [2.9, 2.69, 2.67, 2.69, 2.42, 2.39, 2.4], "O119–Hf171": [2.55, 2.78, 2.81, 2.79, 3.06, 3.1, 3.08], "O126–H265": [3.25, 3.2, 2.13, 1.03, 0.98, 0.98, 1.0], "Hf147–O229": [2.33, 2.52, 2.53, 2.54, 2.92, 2.98, 2.89], "Hf171–O202": [3.13, 3.0, 2.98, 2.96, 2.6, 2.57, 2.65], "O255–H265": [0.96, 0.99, 2.27, 2.97, 2.83, 2.96, 3.31], "F264–H265": [3.06, 1.66, 0.95, 1.49, 1.98, 1.79, 1.47]}}}, "hydrogen's_vibrations_in_r²SCAN": {"moving_atoms_with_all_others_held": ["H265"], "harmonic_modes_per_cm": {"start": [441, 821, 3673], "top": ["191i", 733, 3458], "end": [876, 1266, 2861]}, "zero_point_energy_to_add_eV": {"barrier": {"H": -0.046, "D": -0.033}, "reverse_barrier": {"H": -0.05, "D": -0.036}, "reaction_energy": {"H": 0.004, "D": 0.003}}}, "rates": {"about": "Estimates as (kT/h) exp(−barrier/kT), with any zero-point term above, and with no entropy or tunnelling. They are for atoms that already lie as at that end, so the supply of a reactant isn't in them. A barrier under 0.15 eV has none, nor has a path with no top between its ends, or an end that is held or that lies over a dip. The isotope ratio is from the harmonic partition functions of the modes above. An error of 0.1 eV is a factor of 18 at 125 °C, and of 6 at 400 °C.", "forward at 125 °C": {"log10_per_second": {"HSE06": -2.2, "HISS": -3.6, "r²SCAN": -2.3, "r²SCAN+rVV10": -2.1, "RPBE": -0.7}, "spread_in_decades": 2.9, "rate_over_that_with_D_for_every_moving_H": 1.7}, "forward at 400 °C": {"log10_per_second": {"HSE06": 4.2, "HISS": 3.4, "r²SCAN": 4.1, "r²SCAN+rVV10": 4.3, "RPBE": 5.1}, "spread_in_decades": 1.7, "rate_over_that_with_D_for_every_moving_H": 1.6}, "reverse at 125 °C": {"log10_per_second": {"HSE06": 2.7, "HISS": 1.7, "r²SCAN": 2.8, "r²SCAN+rVV10": 3.0, "RPBE": 4.2}, "spread_in_decades": 2.5, "rate_over_that_with_D_for_every_moving_H": 1.5}, "reverse at 400 °C": {"log10_per_second": {"HSE06": 7.1, "HISS": 6.5, "r²SCAN": 7.2, "r²SCAN+rVV10": 7.3, "RPBE": 8.0}, "spread_in_decades": 1.5, "rate_over_that_with_D_for_every_moving_H": 1.4}}, "electrons_in_HSE06": {"gap of amorphous InGaZn₄O₇, eV": 2.47, "start": {"iao_charges": {"F264": -0.79, "H265": 0.39, "Zn30": 1.49, "O126": -0.95}}, "top": {"iao_charges": {"F264": -0.48, "H265": 0.47, "Zn30": 1.49, "O126": -0.94}}, "end": {"iao_charges": {"F264": -0.73, "H265": 0.38, "Zn30": 1.49, "O126": -0.8}}}, "ends_in_HSE06": {"start": [{"atom": "F264", "bonds_angstrom": {"Zn54": 1.935, "Zn57": 2.09}, "bond_angles_degrees": [105.0]}, {"atom": "H265", "bonds_angstrom": {"O255": 0.959}}, {"atom": "Zn30", "bonds_angstrom": {"O134": 1.916, "O231": 1.958, "O226": 1.965, "O126": 2.109}, "bond_angles_degrees": [97.5, 97.9, 99.8, 103.9, 125.0, 136.4]}, {"atom": "O126", "bonds_angstrom": {"Ga2": 1.813, "In18": 2.053, "Zn30": 2.109}, "bond_angles_degrees": [97.0, 121.8, 138.6]}], "end": [{"atom": "F264", "bonds_angstrom": {"Zn27": 2.199}}, {"atom": "H265", "bonds_angstrom": {"O126": 1.002}}, {"atom": "Zn30", "bonds_angstrom": {"O134": 1.886, "O231": 1.905, "O226": 1.924}, "bond_angles_degrees": [109.3, 117.8, 126.5]}, {"atom": "O126", "bonds_angstrom": {"H265": 1.002, "Ga2": 1.85, "In18": 2.085}, "bond_angles_degrees": [99.8, 103.5, 139.8]}]}, "near_atoms_in_HSE06_angstrom": {"start": {"H265": [1.13, -1.02, -0.93], "F264": [-0.32, 1.59, -0.31], "O126": [-0.69, -1.4, 1.73], "O255": [0.96, -0.79, -1.85], "Ga2": [0.75, -0.48, 2.3], "Zn54": [0.57, 1.34, -2.01], "O260": [-1.49, 0.55, -2.31], "O121": [0.35, 1.27, 2.38], "O263": [-1.19, -2.52, -0.83], "Hf151": [-0.93, -1.42, -2.54], "Zn30": [-2.62, -1.02, 0.95], "O99": [2.56, 1.17, -1.28], "O249": [2.31, -1.22, 1.5], "Zn27": [-1.61, 1.58, 2.21], "Zn57": [-2.36, 1.55, -0.76], "In18": [-0.54, -3.34, 1.06], "O231": [-3.36, -0.22, -0.68], "O90": [-2.43, 2.77, 0.9], "O134": [-3.11, 0.39, 2.16], "Hf147": [3.13, -0.32, -2.64], "O242": [3.26, -1.93, -1.02], "O120": [-0.39, 4.29, -1.15], "O215": [1.44, -0.98, 4.02], "O226": [-3.36, -2.83, 0.98], "O202": [4.93, 0.05, -1.45], "O252": [-1.48, -3.84, 3.08], "O189": [5.07, -0.93, 1.97], "O94": [4.25, 0.51, -4.09], "Zn38": [-5.19, -2.72, 1.65], "O229": [4.79, -1.81, -3.28], "Hf178": [4.03, -2.17, -5.23], "Hf171": [-5.48, 1.91, -3.93], "O119": [-4.98, 4.39, -3.72]}, "top, those over 0.1 Å from the start": {"H265": [0.0, 0.0, 0.0], "F264": [-0.13, 0.93, -0.04], "O126": [-0.56, -1.32, 1.56], "O255": [0.94, -0.73, -1.94], "Ga2": [0.85, -0.5, 2.38], "Zn54": [0.55, 1.3, -2.2], "O260": [-1.49, 0.65, -2.23], "O121": [0.41, 1.24, 2.47], "Hf151": [-0.82, -1.36, -2.52], "O99": [2.46, 1.26, -1.36], "O249": [2.41, -1.25, 1.58], "Zn57": [-2.62, 1.55, -0.82], "O231": [-3.49, -0.21, -0.67], "O90": [-2.35, 2.69, 0.84], "Hf147": [2.96, -0.39, -2.56], "O120": [-0.35, 4.15, -1.15], "O202": [4.84, 0.06, -1.5], "O94": [4.13, 0.35, -4.12], "Hf171": [-5.65, 1.78, -3.93]}, "end, those over 0.1 Å from the start": {"H265": [-0.64, -0.9, 1.07], "F264": [-1.26, 0.19, 0.33], "O126": [-0.25, -1.49, 1.78], "O255": [0.89, -0.69, -1.87], "Ga2": [1.13, -0.4, 2.36], "Zn54": [0.45, 1.34, -2.15], "O260": [-1.54, 0.69, -2.2], "O121": [0.54, 1.29, 2.28], "Hf151": [-0.85, -1.35, -2.43], "Zn30": [-3.12, -0.89, 0.87], "O99": [2.31, 1.36, -1.34], "O249": [2.61, -1.21, 1.56], "Zn27": [-1.48, 1.46, 2.11], "Zn57": [-2.62, 1.55, -0.76], "O231": [-3.87, -0.01, -0.65], "O134": [-3.02, 0.33, 2.31], "Hf147": [2.8, -0.33, -2.53], "O120": [-0.35, 4.2, -1.13], "O215": [1.58, -0.98, 4.08], "O202": [4.7, 0.17, -1.71], "O189": [5.32, -0.93, 1.94], "O94": [4.01, 0.19, -4.23], "Zn38": [-5.18, -2.83, 1.69], "O229": [4.98, -1.99, -3.36], "Hf178": [4.01, -2.01, -5.2], "Hf171": [-5.78, 1.64, -3.92], "O119": [-4.97, 4.59, -3.68]}}, "other_routes_in_r²SCAN": ["Its top lies 0.00 eV over the given one's, and in it O121–H265 also breaks and F264–H265 doesn't change as named."], "run_times": ["r²SCAN relaxation in our DFT code (263 atoms): 108 s on 16 vCPUs (AMD EPYC).", "r²SCAN single point with a search for lower states in our DFT code, 4 runs (263 to 265 atoms): 173 to 345 s each on 32 vCPUs (AMD EPYC, Intel Xeon).", "sketches of the reaction's routes from a model of springs, 2 runs: 5 s each on 2 vCPUs (AMD EPYC).", "searches for saddles and their ends with a learned potential, and not DFT, 2 runs (265 atoms): 45 to 47 s each on one shared H100.", "r²SCAN single point in our DFT code, 4 runs (265 atoms): 68 to 147 s each on 16 vCPUs (AMD EPYC, Intel Xeon).", "r²SCAN relaxation of a reaction's end in our DFT code, 12 runs (265 atoms): 160 to 383 s each on 16 vCPUs (AMD EPYC, Intel Xeon).", "search of the reaction's routes with the learned potential PET-MAD, 2 runs (265 atoms): 710 to 1,244 s each on 16 vCPUs (AMD EPYC, Intel Xeon).", "r²SCAN elastic band in our DFT code, 6 runs (265 atoms): 746 to 3,648 s each on 32 vCPUs (AMD EPYC, Intel Xeon).", "HSE06 relaxation in our DFT code (263 atoms): 42 s on one H200.", "HSE06 single point with a search for lower states in our DFT code (263 atoms): 1,211 s on 32 vCPUs (AMD EPYC).", "HSE06 relaxation of a reaction's end in our DFT code, 2 runs (265 atoms): 21 s each on one H200.", "HSE06 elastic band in our DFT code (265 atoms): 170 s on one H200.", "HSE06 single point with a search for lower states in our DFT code, 3 runs (265 atoms): 60 to 65 s each on one H200.", "HISS single point with a search for lower states in our DFT code, 3 runs (265 atoms): 78 to 80 s each on one H200.", "HISS single point with a search for lower states in our DFT code (263 atoms): 1,617 s on 32 vCPUs (AMD EPYC).", "RPBE single point with a search for lower states in our DFT code, 4 runs (263 to 265 atoms): 96 to 138 s each on 32 vCPUs (AMD EPYC).", "r²SCAN+rVV10 single point with a search for lower states in our DFT code, 4 runs (263 to 265 atoms): 112 to 150 s each on 32 vCPUs (AMD EPYC).", "r²SCAN displacements of hydrogen in our DFT code, 3 runs (265 atoms): 223 to 298 s each on 16 vCPUs (AMD EPYC)."]}